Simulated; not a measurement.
{"formula": "Tl3CaNi2F9", "space_group": "P-3m1", "property": "orbital make-up of the electronic states", "method": {"name": "r²SCAN+U (U = 2.4 eV on Ni), with Löwdin's projections of the states", "program": "our DFT code", "known_error": "In our tests on eleven compounds of Cr to Ni, VASP's U, which acts on other orbitals than our DFT code's, gave the d states 1 to 9 points more of the valence edge, in one made the lowest empty state another band's, and moved the d states' centre up by up to 0.4 eV and the anion's p down by up to 0.6 in the five where those were compared, while another choice of orbitals often changes a share by 10 to 60% of itself."}, "notes": ["Our DFT code projects the states on free atoms' orbitals, made orthogonal by Löwdin's method, and our own script averages over energy, so counts and shares are approximate.", "A shell's centre is the mean energy of the middle 80% of its filled states, over all its element's atoms, and its marks are the means around their 10% and 90% points. Its count includes its share of the bonds, so a formally empty shell has one too.", "What a shell has below the lowest energy that is counted, as in the 2s bands of N, O and F, is left out, so its count can be short.", "Energies are from the valence-band top, and states are counted down to −12 eV, or −17 for Tl 6s. A shell may have gaps between its marks, so its centre is a mean and needn't be a level. Weight in a distant band can pull a mark far out, and the centre too.", "The U lowers the filled states of the shell that it acts on and raises the empty ones, so these figures depend on its size.", "The shares of the highest filled and the lowest empty state are means over any states that are degenerate with them. Those within 0.3 eV can differ, since a flatter band nearby can outweigh that state.", "The rest of the states lies in shells that aren't named, such as most elements' outer s, or in no orbital, as between the atoms. Most metals' empty p shells aren't projected on, so their neighbours' counts and shares take in part of that weight.", "The empty d shell of Ca is projected on for the shares, and not for the counts.", "The d shell of Ca is wide enough to take in part of the neighbours' states, so its weight in the filled states can be too high.", "These states are calculated without spin–orbit coupling, which would split Tl 6p.", "The remaining notes are on the crystal's structure and ground state.", "In our tests on five chlorides and bromides, the gap in r²SCAN with a U was up to 1.5 eV too narrow. We have tested no fluoride, whose gap may be several eV too narrow.", "With spin–orbit coupling a gap in r²SCAN+U is usually too narrow, so it needn't be nearer the real one than the gap without.", "r²SCAN+U can choose the wrong magnetic order, or give one to a crystal that really has none."], "structure": {"cell": {"a": 5.922, "c": 7.317}, "sites": [["Tl", "1a", 0, 0, 0], ["Tl", "2d", "1/3", "2/3", 0.3193], ["Ca", "1b", 0, 0, 0.5], ["Ni", "2d", "1/3", "2/3", 0.8421], ["F", "3e", 0.5, 0, 0], ["F", "6i", 0.1748, 0.8252, 0.6828]], "relaxed_in": "r²SCAN+U (U = 2.4 eV on Ni)", "starting_structure": "a calculated one from the Alexandria database"}, "values": {"filled_shells": {"Tl 6s": {"electrons_per_atom": 1.9, "centre_eV": -2.02, "lower_mark_eV": -4.8, "upper_mark_eV": -0.2}, "Tl 6p": {"electrons_per_atom": 0.5, "centre_eV": -3.23, "lower_mark_eV": -4.5, "upper_mark_eV": -1.3}, "Ni 3d": {"electrons_per_atom": 8.1, "centre_eV": -2.05, "lower_mark_eV": -5.0, "upper_mark_eV": -0.7}, "F 2p": {"electrons_per_atom": 5.7, "centre_eV": -2.94, "lower_mark_eV": -4.7, "upper_mark_eV": -1.3}}, "shares_within_0.3_eV_of_the_valence_band_top_percent": {"Tl 6s": 43, "F 2p": 42, "Ni 3d": 14, "Tl 6p": 1, "the rest": 1}, "shares_within_0.3_eV_of_the_conduction_band_bottom_percent": {"Ni 3d": 54, "Tl 6p": 30, "F 2p": 4, "Ca 3d": 1, "Tl 6s": 1, "the rest": 11}, "shares_of_the_highest_filled_state_percent": {"Tl 6s": 45, "F 2p": 41, "Ni 3d": 14, "the rest": 1}, "shares_of_the_lowest_empty_state_percent": {"Tl 6p": 49, "Ni 3d": 32, "F 2p": 2, "Ca 3d": 2, "the rest": 16}}, "ground_state": {"method": "r²SCAN+U", "program": "our DFT code", "energy_above_hull_meV_per_atom": 8, "magnetic_order": "antiferromagnetic"}, "run_times": {"this_property": ["Our DFT code, r²SCAN+U single point with density of states, 2 runs (15 atoms, 100 k-points, 968-point k-mesh for the density of states, spin-polarised): 27 to 31 s each on 16 vCPUs (AMD EPYC).", "Of these, the runs added for the analysis of the shells (methods run: r²SCAN+U) used 7.2 vCPU-minutes.", "Of these, the runs added for the analysis of the band edges (methods run: r²SCAN+U) used 8.3 vCPU-minutes.", "A calculation may also rest on runs that weren't added for it."]}}